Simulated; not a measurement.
{"formula": "BaNbVO6", "space_group": "P3", "property": "surface energy and band edges", "of": {"face": "(1 1 -2 2)", "terminations": ["O, with V at 0.19 Å beneath it as cut", "O, with Nb at 0.13 Å beneath it as cut"]}, "method": {"name": "r²SCAN on a slab", "program": "dft"}, "notes": ["The slab's two sides differ, so its energy and stress are their means, and any pair of numbers is in the order of the terminations.", "The slab is bare and stoichiometric. A learned potential (PET-OMat) chose its cut.", "The remaining notes are on the crystal's structure and ground state.", "In our tests on thirteen oxides of pentavalent V, the gap in r²SCAN was from 13% narrower than the measured one to 30% wider, and more often wider."], "caution": "Some of these results are doubtful; see the notes after them.", "structure": {"cell": {"a": 5.203, "c": 5.691}, "sites": [["Ba", "1a", 0, 0, 0], ["Nb", "1b", "1/3", "2/3", 0.4543], ["V", "1c", "2/3", "1/3", 0.5493], ["O", "3d", 0.3961, 0.0156, 0.3083], ["O", "3d", 0.4084, 0.397, 0.6957]], "relaxed_in": "r²SCAN", "starting_structure": "a calculated one from the Alexandria database", "slab": {"atoms": 81, "thickness_A": 17.3, "surface_cell": {"a": 7.71, "b": 9.01, "gamma": 90.0}}}, "values": {"mean_surface_energy_J_per_m2": null, "ionisation_energy_eV": null, "electron_affinity_eV": null}, "ground_state": {"method": "r²SCAN", "program": "dft", "energy_above_hull_meV_per_atom": 58, "magnetic_order": "none"}, "notes_on_the_results": {"notes": ["As cut, the slab has an electric field inside, from a polar cut or from charge that passes between its sides, and it wasn't relaxed. Another termination of this face needn't have one. Such a field tilts a slab's levels, and makes its energy depend on its thickness. So its figures are unreliable, and none is given as a value.", "The cut breaks 5.8 Ba–O (2.68 to 2.72 Å), 2.9 Nb–O (1.87 to 2.13 Å) and 2.9 V–O (1.75 to 2.07 Å) bonds per nm², for the two new faces together."], "on_the_method": {"known_error": "None applies, since it gives no value."}}, "run_times": {"this_property": ["The learned potential PET-OMat, first guess at the structure, which DFT may not use (9 atoms): 10 s on 4 vCPUs (AMD EPYC).", "The learned potential PET-OMat, screening and relaxations of candidate slabs, 5 runs (at most 128 atoms): from 88 s (1 face) to 6.8 min (13 faces) on 16 vCPUs, summing to 15 min.", "r²SCAN single point, 10 runs (cell with vacuum): from 12 s (36 atoms, 12 k-points) to 49 s (90 atoms, 8 k-points) on 16 vCPUs, summing to 4.4 min.", "r²SCAN single point, 5 runs: from 16 s (9 atoms, 84 k-points) to 33 s (18 atoms, 48 k-points) on 4 vCPUs (Intel Xeon), summing to 2.1 min.", "r²SCAN relaxation in a fixed cell, 4 runs (cell with vacuum): from 22 s (54 atoms, 6 k-points, 9 steps) to 77 s (90 atoms, 8 k-points, 10 steps) on 16 vCPUs, summing to 2.8 min.", "r²SCAN single point with band energies, 2 runs (bands at 22 k-points, cell with vacuum): 39 s (54 atoms, 12 k-points) and 1.7 min (90 atoms, 8 k-points) on 16 vCPUs (AMD EPYC).", "r²SCAN single point with band energies (9 atoms, 4×4×4 k-mesh, bands at 1 k-point): 8 s on 4 vCPUs (Intel Xeon).", "HSE06 single point with band energies (9 atoms, 4×4×4 k-mesh, bands at 4 k-points): 17 s on 16 vCPUs (AMD EPYC).", "HSE06 single point (54 atoms, 6 k-points, cell with vacuum): 6.4 min on 16 vCPUs (Intel Xeon).", "Together these used 8.5 vCPU-hours.", "These runs were for 5 cuts of its faces together."]}}